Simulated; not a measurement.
{"formula": "HfTiZn4", "space_group": "Pmmm", "property": "a calculation that gave no result", "of": {"calculation": "magnetocrystalline anisotropy", "settings": {"functional": "r2SCAN", "self-consistent": false}}, "method": {"name": "magnetocrystalline anisotropy, for the crystal as relaxed in r²SCAN", "program": "dft"}, "notes": ["The remaining notes are on the crystal's structure and ground state.", "r²SCAN can give a metal moments that are too large, or that the real one lacks, and can choose the wrong order."], "structure": {"cell": {"a": 3.007, "b": 4.261, "c": 7.386}, "sites": [["Hf", "1a", 0, 0, 0], ["Ti", "1g", 0, 0.5, 0.5], ["Zn", "2s", 0.5, 0, 0.3375], ["Zn", "2t", 0.5, 0.5, 0.1714]], "relaxed_in": "r²SCAN", "starting_structure": "a calculated one from the Alexandria database"}, "ground_state": {"method": "r²SCAN", "program": "dft", "energy_above_hull_meV_per_atom": 49, "magnetic_order": "antiferromagnetic"}, "notes_on_the_results": {"notes": ["The anisotropy is not settled, since the spins' response to spin–orbit coupling could not be solved."]}, "run_times": {"this_calculation": ["r²SCAN single point with force-theorem magnetic anisotropy, stopped by an error (12 atoms, 256 k-points, spin-polarised): 78 s on 16 vCPUs (Intel Xeon)."]}}